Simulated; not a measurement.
{"formula": "C8H7IO", "space_group": "Cc", "property": "effective masses", "method": {"name": "r²SCAN+rVV10 without spin–orbit coupling or phonons, as the bare bands' conductivity masses, averaged over each edge's carriers at 300 K", "program": "The DFT code and BoltzTraP2 26.3.1"}, "notes": ["A carrier's mass is the harmonic mean over directions.", "The distance to the next band is the least at one k-point, among the states within 0.1 eV of the edge.", "Spin–orbit coupling on its heavy atoms can change the masses markedly.", "Coordinates of k are in the reciprocal axes of the conventional cell.", "The remaining notes are on the crystal's structure and ground state.", "In a crystal of molecules, the gap in r²SCAN+rVV10 was typically 35 to 45% narrower than by G₀W₀ in our tests.", "With spin–orbit coupling a gap in r²SCAN+rVV10 is usually too narrow, so it needn't be nearer the real one than the gap without."], "values": {"electron_mass_mₑ": 15, "electron_masses_by_direction_mₑ": {"at 15° from a": 8.6, "along b": 23, "at 15° from the normal to the ab plane": 26}, "electron_density_of_states_mass_mₑ": 16, "effective_density_of_conduction_states_at_300_K_per_cm3": 1.6e+21, "conduction_bottom_at": "near k = (0, 0.43, 0)", "distance_to_the_next_conduction_band_eV": 0.0, "hole_mass_mₑ": 4.2, "hole_masses_by_direction_mₑ": {"along b": 2.9, "at 12° from c": 3.4, "at 12° from the normal to the bc plane": 13}, "hole_density_of_states_mass_mₑ": 4.7, "effective_density_of_valence_states_at_300_K_per_cm3": 2.6e+20, "valence_top_at": "Γ", "distance_to_the_next_valence_band_eV": 0.0}, "structure": {"cell": {"a": 19.18, "b": 6.822, "c": 5.807, "beta": 94.27}, "sites": [["C", "4a", 0, 0.1831, 0], ["C", "4a", 0.0322, 0.3086, 0.3836], ["C", "4a", 0.0508, 0.2417, 0.1697], ["C", "4a", 0.2813, 0.2708, 0.6147], ["C", "4a", 0.3355, 0.2331, 0.8088], ["C", "4a", 0.4102, 0.24, 0.7569], ["C", "4a", 0.43, 0.3057, 0.5432], ["C", "4a", 0.462, 0.1835, 0.9259], ["H", "4a", 0.0148, 0.1299, 0.835], ["H", "4a", 0.0721, 0.3537, 0.515], ["H", "4a", 0.2299, 0.2298, 0.6655], ["H", "4a", 0.2926, 0.1917, 0.4588], ["H", "4a", 0.2807, 0.4276, 0.5728], ["H", "4a", 0.3909, 0.3476, 0.4076], ["H", "4a", 0.4464, 0.1319, 0.0907], ["O", "4a", 0.3193, 0.202, 0.0062], ["I", "4a", 0.156, 0.2317, 0.097]], "relaxed_in": "r²SCAN+rVV10", "starting_structure": "a measured one from the Crystallography Open Database"}, "ground_state": {"method": "r²SCAN+rVV10", "program": "dft", "energy_above_hull_meV_per_atom": 192, "magnetic_order": "none"}, "notes_on_the_results": {"notes": ["The remaining notes are on the crystal's structure and ground state.", "Its volume ends 6% smaller than in the measured structure from which it began. The calculation leaves out thermal and zero-point expansion."], "on_the_method": {"known_error": "We have no test on crystals of molecules or on bands as narrow as its electrons' and holes', whose masses depend strongly on the functional, and whose real carriers often hop as small polarons."}}, "run_times": {"this_property": ["r²SCAN+rVV10 single point with band energies, 6 runs (34 atoms, 24 k-points): from 5 s (bands at 1 k-point) to 74 s (bands at 320 k-points) on 16 vCPUs, summing to 3.2 min.", "BoltzTraP2, band interpolation and Boltzmann transport (34 atoms, 6 bands, 389 irreducible k-points): 7 s on 4 vCPUs (AMD EPYC).", "Together these used 51 vCPU-minutes."]}}